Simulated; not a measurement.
{"title": "Diffusion of H through TiB₂, as an interstitial", "series": ["H in conducting borides, oxides and phosphides, between the sites", "Light impurities in TiB₂, between the sites"], "method": "Plane-wave PAW DFT in VASP 6.6.1, in a neutral periodic cell of the ideal crystal, of fixed size, with no spin–orbit coupling. The supercells have no spin, though PBEsol tested the guest's main structures for a moment. The learned potentials PET-OMat-S 1.0 and PET-MAD-S 1.6 proposed structures and shaped the optimiser's steps, and give none of the values. r²SCAN relaxed them with quicker settings: a coarse 2×2×2 k-mesh, a smearing of 0.2 eV, a cutoff of 400 eV, and softer PAW datasets, some with fewer semicore shells. Those also gave the guest's force constants, by central differences with the host held still. Its final energies are single points at 500 eV, with the recommended or harder datasets, on a 5×5×5 mesh in the coarse mesh's density (Harris's energy), extrapolated from a smearing of 0.1 eV to none. For those each structure was given any symmetry that it had within 0.1 Å, and stretched to those datasets' lattice, which was relaxed at 800 eV. r²SCAN+rVV10, PBEsol and RPBE gave single points at those structures on the coarse mesh, stretched to each one's own lattice (for r²SCAN+rVV10 only to first order, by the pressure), and take r²SCAN's correction for the mesh and its force constants. Each relaxed its own gases and elements.", "search": "Between them the potentials found 10 forms and tried 55 paths. r²SCAN's runs on those that could matter numbered 7 for single points, 1 for relaxations and 2 for searches for saddles. Each new saddle that converged was followed down to its ends. Twenty random cases were searched again, harder and from another seed but with the same potentials. They gave no path that was over 0.02 eV (1%) lower. The guest may push out a host atom that stays near, but the crystal has no other defect. In a real film, grain boundaries are often much faster than the lattice.", "definitions": "A migration barrier is the highest saddle of the lowest path found on which the guest can travel without end in those directions, over its lowest form. Directions are on the conventional cell's three axes. The diffusivity is a lone interstitial's, from harmonic transition-state theory for each hop found, summed over the crystal's network of them. It counts only the guest's own vibrations, and leaves out the host's, tunnelling, recrossing, expansion, melting and changes of phase. The theory fails where a barrier is under a few kT, and an error of 0.1 eV is 0.75 decades at 400 °C. The activation energy and D₀ are those of the tangent to ln D against 1/kT. The permeability is the interstitials' steady flux times a film's thickness, with 1 bar of each named gas on one side and no guest on the other. It assumes a dilute solution, surfaces in equilibrium with the gases, and that no compound of the guest forms, so under a reactive gas it's only a coefficient, to be scaled down to the guest's real activity. A relaxation volume is the defect's swelling of the crystal at a fixed shape: the rise in the cell's pressure times its volume, over the bulk modulus for an even scaling of the perfect crystal. A free crystal's can differ much where the crystal is anisotropic or its atoms shift under pressure, and a small one even in sign. The strain energy is roughly what the even swelling would release, and hasn't been taken off.", "known_errors": "The main method was set against measurements of hydrogen in compounds: 1 of its activation energies was off by 22% (0.10 eV too high). That had too few cases for a verdict. Any other quantity here is unchecked. In tests, a still finer mesh moved barriers by up to 0.04 eV (3%) in eight cases, harder datasets at 600 eV by up to 0.01 eV (1%) in six, and a self-consistent density by as much in five. The fine mesh's own correction can be 0.2 eV (about 10%), so the path that the coarse one chose may not be quite the lowest. The cell's size wasn't tested. Relaxation volumes come from the coarse mesh, and were up to 12% off for five interstitials, and probably about 20% for copper's vacancy, though one doubtful test gave 50%. A hop that seemed to lie well under the highest had only one single point, which can miss its top.", "host": {"name": "TiB₂", "structure": "AlB₂ type", "space_group": "P6/mmm (191)", "r²SCAN lattice constants, Å": [3.027, 3.027, 3.228], "r²SCAN bulk modulus, under a uniform stretch with no relaxation, GPa": 262, "supercell": "192 sites, about 12 Å or more from their images", "formation energy, eV per atom": {"r²SCAN": -1.12, "r²SCAN+rVV10": -1.13, "PBEsol": -1.12, "RPBE": -1.03}, "r²SCAN mean Bader charges, e": {"Ti": 1.51, "B": -0.75}}, "traps": "In r²SCAN, the B vacancy binds this guest by 1.74 eV. In r²SCAN, the Ti vacancy binds this guest by 1.17 eV. Such traps lower the effective diffusivity, but not the steady permeation by interstitials.", "values": {"migration barrier within the (0 0 1) plane, eV": {"static": {"r²SCAN": 0.53, "r²SCAN+rVV10": 0.53, "PBEsol": 0.55, "RPBE": 0.5}, "with zero-point energies": {"r²SCAN": 0.5, "r²SCAN+rVV10": 0.51, "PBEsol": 0.53, "RPBE": 0.48}}, "migration barrier in all three dimensions, eV": {"static": {"r²SCAN": 1.54, "r²SCAN+rVV10": 1.56, "PBEsol": 1.59, "RPBE": 1.47}, "with zero-point energies": {"r²SCAN": 1.56, "r²SCAN+rVV10": 1.58, "PBEsol": 1.6, "RPBE": 1.48}}, "agreement": "r²SCAN, r²SCAN+rVV10, PBEsol and RPBE put the lowest static barrier from 0.50 to 0.55 eV, a spread of 9% of r²SCAN's value.", "diffusivity in the fastest direction": {"direction, in r²SCAN at 400 °C": "within the (0 0 1) plane", "log₁₀ D, with D in m²/s": {"100 °C": {"r²SCAN": -14.2, "r²SCAN+rVV10": -14.3, "PBEsol": -14.5, "RPBE": -13.9}, "400 °C": {"r²SCAN": -10.9, "r²SCAN+rVV10": -11.0, "PBEsol": -11.1, "RPBE": -10.8}, "800 °C": {"r²SCAN": -9.4, "r²SCAN+rVV10": -9.5, "PBEsol": -9.5, "RPBE": -9.3}}, "activation energy at 400 °C, eV": {"r²SCAN": 0.54, "r²SCAN+rVV10": 0.55, "PBEsol": 0.56, "RPBE": 0.52}, "log₁₀ D₀ at 400 °C, with D₀ in m²/s": {"r²SCAN": -6.9, "r²SCAN+rVV10": -6.9, "PBEsol": -6.9, "RPBE": -6.9}}, "diffusivity in the slowest direction": {"direction, in r²SCAN at 400 °C": "along [0 0 1]", "log₁₀ D, with D in m²/s": {"100 °C": {"r²SCAN": -27.3, "r²SCAN+rVV10": -27.5, "PBEsol": -27.8, "RPBE": -26.3}, "400 °C": {"r²SCAN": -17.7, "r²SCAN+rVV10": -17.8, "PBEsol": -18.0, "RPBE": -17.2}, "800 °C": {"r²SCAN": -13.3, "r²SCAN+rVV10": -13.4, "PBEsol": -13.5, "RPBE": -12.9}}, "activation energy at 400 °C, eV": {"r²SCAN": 1.59, "r²SCAN+rVV10": 1.61, "PBEsol": 1.63, "RPBE": 1.51}, "log₁₀ D₀ at 400 °C, with D₀ in m²/s": {"r²SCAN": -5.8, "r²SCAN+rVV10": -5.8, "PBEsol": -5.8, "RPBE": -5.8}}, "r²SCAN's diffusivity of deuterium over that of H": {"100 °C": 0.77, "400 °C": 0.76, "800 °C": 0.73}, "log₁₀ of the permeability in the fastest direction, in atoms m⁻¹ s⁻¹": {"under H₂": {"100 °C": {"r²SCAN": -10.1, "r²SCAN+rVV10": -9.7, "PBEsol": -6.4, "RPBE": -10.5}, "400 °C": {"r²SCAN": 2.7, "r²SCAN+rVV10": 2.9, "PBEsol": 4.8, "RPBE": 2.5}, "800 °C": {"r²SCAN": 8.6, "r²SCAN+rVV10": 8.8, "PBEsol": 9.9, "RPBE": 8.5}}}}, "the lowest form, in r²SCAN": {"form": "The guest lies 1.38 Å from the nearest site, which is one of B.", "guest's nearest atoms' distances, Å": {"B": [1.41], "Ti": [1.8, 1.8, 1.8]}, "guest's Bader charge, e": -0.48, "guest's Bader volume, Å³": 3.2, "quanta of the guest's vibrations, meV": [117, 191, 191], "relaxation volume, Å³": 2.0, "strain energy of the fixed cell, eV": 0.0, "atoms around the guest (x y z from it, Å)": "B 0.00 0.00 1.41; Ti -1.55 -0.89 -0.23; Ti 1.55 -0.89 -0.23; Ti 0.00 1.79 -0.23; B 0.00 0.00 -1.88; B -1.53 0.89 1.41; B 1.53 0.89 1.41; B 0.00 -1.77 1.41; B -1.52 0.88 -1.85; B 1.52 0.88 -1.85; B 0.00 -1.75 -1.85; B 3.03 0.00 1.39; B -3.03 0.00 1.39; B -1.52 2.63 1.39; B 1.52 2.63 1.39; B 1.52 -2.63 1.39; B -1.52 -2.63 1.39; Ti -1.52 -0.88 3.00; Ti 1.52 -0.88 3.00; Ti 0.00 1.75 3.00"}, "the highest saddle for travel within the (0 0 1) plane, in r²SCAN": {"on a hop in which": "the guest moves 0.96 Å", "form": "The guest lies 1.24 Å from the nearest site, which is one of B.", "guest's nearest atoms' distances, Å": {"B": [1.33, 1.5], "Ti": [1.71, 1.71]}, "guest's Bader charge, e": -0.62, "guest's Bader volume, Å³": 3.4, "quanta of the guest's vibrations across the path, meV": [195, 259], "relaxation volume, Å³": 2.6, "strain energy of the fixed cell, eV": 0.0, "atoms around the guest (x y z from it, Å)": "B 0.00 0.77 1.08; B 0.00 -1.06 1.06; Ti -1.58 -0.15 -0.64; Ti 1.58 -0.15 -0.64; B 0.00 0.73 -2.25; B -1.53 1.61 1.01; B 1.53 1.61 1.01; B 0.00 -1.02 -2.24; Ti 0.00 2.48 -0.62; B 1.52 -1.89 1.00; B -1.52 -1.89 1.00; Ti 0.00 -2.77 -0.62; Ti -1.52 -0.15 2.61; Ti 1.52 -0.15 2.61; B -1.51 1.60 -2.23; B 1.51 1.60 -2.23; B 3.04 0.73 1.00; B -3.04 0.73 1.00; B 1.52 -1.90 -2.23; B -1.52 -1.90 -2.23; B 3.04 -1.02 1.00; B -3.04 -1.02 1.00"}, "the highest saddle for travel in all three dimensions, in r²SCAN": {"on a hop in which": "the guest moves 1.36 Å", "form": "The guest lies 1.1 Å from the nearest site, which is one of B.", "guest's nearest atoms' distances, Å": {"B": [1.25, 1.25]}, "guest's Bader charge, e": -0.89, "guest's Bader volume, Å³": 3.8, "quanta of the guest's vibrations across the path, meV": [254, 273], "relaxation volume, Å³": 3.5, "strain energy of the fixed cell, eV": 0.01, "atoms around the guest (x y z from it, Å)": "B -0.64 1.00 0.38; B -0.64 -1.00 0.38; Ti 0.98 0.00 -1.38; B 0.92 1.78 0.32; B 0.92 -1.78 0.32; Ti 0.92 0.00 1.95; Ti -2.12 0.00 -1.31; B 2.42 0.88 0.31; B 2.42 -0.88 0.31; B -2.15 1.76 0.31; B -2.15 -1.76 0.31; Ti -2.12 0.00 1.93; Ti -0.60 2.63 -1.31; Ti -0.60 -2.63 -1.31; B -0.60 0.87 -2.92; B -0.60 -0.87 -2.92; Ti -0.60 2.64 1.94; Ti -0.60 -2.64 1.94"}, "path": {"about": "These hops can be repeated without end, with any steps between forms that differ by under 0.35 Å, which are taken to have no barrier and aren't listed. Energies here are r²SCAN's with the quicker settings, which can be 0.1 eV or more off, over form A, which is the lowest. A form with no energy wasn't fully relaxed in DFT, and its shape may be a learned potential's.", "forms": {"A": {"energy, eV": 0.0, "form": "The guest lies 1.38 Å from the nearest site, which is one of B.", "guest's nearest atoms' distances, Å": {"B": [1.41], "Ti": [1.8, 1.8, 1.8]}}, "B": {"energy, eV": null, "form": "The guest lies 1.3 Å from the nearest site, which is one of B.", "guest's nearest atoms' distances, Å": {"B": [1.39, 1.4], "Ti": [1.72, 1.72]}}}, "hops": [{"from": "A", "to": "B", "in which": "the guest moves 0.96 Å", "top, eV": 0.52}, {"from": "B", "to": "A", "in which": "the guest moves 0.96 Å", "top, eV": 0.52}]}, "run_times": ["a perfect crystal, relaxed in r²SCAN in VASP, 4 runs (2 to 12 atoms): 85 to 417 s each on 32 vCPUs (AMD EPYC, Intel Xeon).", "a perfect crystal, relaxed in PBEsol in VASP, 3 runs (2 to 12 atoms): 95 to 209 s each on 32 vCPUs (AMD EPYC, Intel Xeon).", "a perfect crystal, relaxed in RPBE in VASP, 3 runs (2 to 12 atoms): 65 to 324 s each on 32 vCPUs (AMD EPYC, Intel Xeon).", "a perfect crystal, relaxed in r²SCAN+rVV10 in VASP, 3 runs (2 to 12 atoms): 88 to 400 s each on 32 vCPUs (AMD EPYC, Intel Xeon).", "a reference gas, relaxed in r²SCAN in VASP, with its vibrations (2 atoms): 197 s on 16 vCPUs (AMD EPYC).", "a reference gas, relaxed in PBEsol in VASP, with its vibrations (2 atoms): 195 s on 16 vCPUs (AMD EPYC).", "a reference gas, relaxed in RPBE in VASP, with its vibrations (2 atoms): 90 s on 16 vCPUs (AMD EPYC).", "a reference gas, relaxed in r²SCAN+rVV10 in VASP, with its vibrations (2 atoms): 550 s on 16 vCPUs (AMD EPYC).", "single points in r²SCAN and r²SCAN+rVV10 in VASP, with Bader charges by critic2, and r²SCAN's levels on the fine mesh, 4 runs (192 to 193 atoms): 3,976 to 7,945 s each on 32 vCPUs (AMD EPYC).", "a PBEsol single point in VASP, on the coarse mesh, 4 runs (192 to 193 atoms): 887 to 1,499 s each on 16 vCPUs (AMD EPYC).", "a RPBE single point in VASP, on the coarse mesh, 4 runs (192 to 193 atoms): 940 to 1,133 s each on 16 vCPUs (AMD EPYC, Intel Xeon).", "a search for forms and paths with the learned potential PET-OMat-S 1.0, which only proposes structures (193 atoms): 787 s on 8 vCPUs (AMD EPYC).", "a search for forms and paths with the learned potential PET-MAD-S 1.6, which only proposes structures (193 atoms): 4,449 s on 8 vCPUs (AMD EPYC).", "the choice of the next runs, with any further paths from the learned potential PET-OMat-S 1.0, 4 runs: 2 to 412 s each on 4 vCPUs (AMD EPYC).", "a r²SCAN single point in VASP, to screen a proposed structure, 7 runs (193 atoms): 555 to 1,004 s each on 16 vCPUs (AMD EPYC, Intel Xeon).", "a r²SCAN relaxation in VASP, with the guest's force constants (193 atoms): 2,975 s on 32 vCPUs (AMD EPYC).", "a r²SCAN search for a saddle in VASP, with the guest's force constants and a descent to its ends, 2 runs (193 atoms): 3,780 to 5,203 s each on 32 vCPUs (AMD EPYC).", "PBEsol single points in VASP, with and without spin, 2 runs (193 atoms): 2,191 to 2,313 s each on 16 vCPUs (AMD EPYC, Intel Xeon)."]}